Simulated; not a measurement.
{"formula": "BaCu4As3", "space_group": "P4/mmm", "property": "optical response and colour of a metal", "method": {"name": "r²SCAN", "program": "dft", "known_error": "In our tests on 21 metals, its reflectance near 633 nm missed the measured one by 4 percentage points in the median, but by 19 to 28 in copper, TiN and AuAl₂, and in an earlier test by 38 in VN."}, "notes": ["The spectrum is that of independent particles, without local fields or spin–orbit coupling. The free electrons' damping isn't calculated, but taken as 0.1 eV. The transitions between bands are smeared by 0.1 eV, and their lifetimes, which would smooth peaks and dips, are left out.", "A reflectance is a flat surface's at normal incidence, and the colour is that of its mirror reflection in daylight. They and ε are means over polarisations. The film is free-standing and has that mean ε, and the sunlight is AM1.5G. The sphere is far smaller than the wavelength, and a value for a range is a mean over photon energy. The dip is the lowest clear local minimum from 390 to 750 nm, and its place is only rough.", "r²SCAN puts the filled d bands of Cu too high, so any transitions from them begin too low, in a true metal by some tenths of an eV.", "The lowest plasmon is taken as the first energy at which ε₁ rises through zero with an ε₂ under 2, or under 5 if that zero is sharp. The strongest peak of energy loss can lie far higher. Over 8 eV ε₁ often grazes zero, so the plasmon can be many eV wide, and another zero could have counted. Its energy hasn't been tested against measurement."], "structure": {"cell": {"a": 4.097, "c": 8.983}, "sites": [["Ba", "1a", 0, 0, 0], ["Cu", "4i", 0, 0.5, 0.3438], ["As", "1b", 0, 0, 0.5], ["As", "2h", 0.5, 0.5, 0.2029]], "relaxed_in": "r²SCAN", "starting_structure": "a calculated one from the Alexandria database"}, "values": {"unscreened_plasma_energy_of_free_electrons_eV": 4.37, "least_unscreened_plasma_energy_over_polarisations_eV": 3.37, "polarisation_of_plasmon_and_onset": "across c", "lowest_plasmon_eV": 13.31, "interband_onset_eV": null, "reflectance_percent": {"450 nm": 21, "550 nm": 35, "633 nm": 53, "650 nm": 54}, "permittivity_at_633_nm": {"ε1": -3.8, "ε2": 6.8}, "dip_in_reflectance": {"wavelength_nm": 480, "reflectance_percent": 18}, "interband_ε2": {"0.5 eV": 43, "0.75 eV": 16, "1 eV": 14, "1.25 eV": 21, "1.5 eV": 14, "2 eV": 6.2, "3 eV": 5.3, "5 eV": 8.6}, "plasmonic_quality_−ε1/ε2_at_633_nm": 0.55, "colour_CIELAB": {"L*": 67, "a*": 14, "b*": 23, "C*": 27}, "sunlight_absorbed_by_an_opaque_piece_percent": 48, "daylight_through_a_10_nm_film_percent": 62, "width_of_hyperbolic_range_eV": 0.0, "absorption_of_a_small_sphere_in_water_um2_per_um3": {"400 to 700 nm": 24, "700 to 1350 nm": 9.5}, "mean_interband_ε2_from_800_to_2500_nm": 19}, "ground_state": {"method": "r²SCAN", "program": "dft", "energy_above_hull_meV_per_atom": 28, "magnetic_order": "none"}, "notes_on_the_results": {"notes": ["The free electrons' plasma energy is 4.37 eV (4.8 across c and 3.4 along c). The plasmon is given for light polarised across c, where the crystal conducts best. That polarisation's ε₁ first rises through zero at 2.24 eV, but with an ε₂ of 4.8 that is too damped to count as a plasmon. With such a loss a zero counts only if its width is under a fifth of its energy, and this one's width is 1.06 eV. The lowest zero that is sharp, or has little loss, is the plasmon at 13.31 eV.", "Up to 8 eV, the mean ε₂ of the transitions between bands has local peaks of 23 at 1.3 eV, 13 at 4.2 eV and 6.3 at 7.5 eV. For light polarised across c, the ε₂ of the transitions between bands is already over 1 at 0.3 eV, the lowest energy that is looked at, so no onset is given. A clear window, in which it stays under 1 just above the plasmon, is looked for only where the plasmon lies under 5 eV.", "At 633 nm, by axis, ε is −2.0 + 7.6i across c and −7.3 + 5.2i along c. Depending on the polarisation, it reflects 44% across c and 69% along c, a contrast of 25 points.", "Between 0.5 and 5 eV, a small sphere of it in water absorbs with its most prominent peak at 2.21 eV, where its cross-section for each volume is 43 μm² per μm³ and ε is −3.1 + 3.8i for the polarisation that absorbs most. By 5 eV that cross-section has risen further, to 57. The sphere's plasmon needs ε₁ near −3.5 and a small ε₂.", "From 4.36 eV to 5.19 eV, ε₁ is negative for one polarisation and positive for another, and that is the widest of several such stretches. But to count as hyperbolic it has to be larger in size than ε₂ in both, and no such range is 0.05 eV wide. Within that stretch it comes nearest at 4.72 eV, where ε is −2.7 + 10i across c and 2.8 + 11i along c."]}, "run_times": {"this_property": ["r²SCAN single point with independent-particle optics (8 atoms, 384 k-points, 192-point k-mesh for the optics, 117 bands, k·p interpolation between the k-points): 52 s on 4 vCPUs (AMD EPYC)."]}}